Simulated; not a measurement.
{"series": "Loss of tBu from As(tBu)Z2 as a radical, in the gas", "what_changes": "the ligand Z, which stays", "about": "These values are gathered from the members' own records, and the series may have further members that aren't given here. A pair of members is compared in the methods that have both. The methods disagree on it if two put it in opposite orders, each by more than any stated margin, and it's otherwise too close to tell if one is within that margin. Signs are counted likewise. A percentage is null where the mean size is within the margin. Agreement between methods doesn't show that they're right.", "quantities": [{"quantity": "the reaction's enthalpy at 298 K, in kJ/mol", "methods_and_checks": ["Single points, in Gaussian bases, on PBE0-D3(BJ) structures, with shared vibrational and spin–orbit terms. CCSD(T) is in a triple-zeta basis, with MP2's correction to quadruple zeta. A member may never have been made. The check that follows covers only the members that are marked as within it. On 36 measured main-group bond enthalpies (nearly all to H, halogens or alkyls, and none of them to Ga or In), ωB97M-V is off by a mean of 10 kJ/mol (3.1%), and passes the marks that were set beforehand."], "members": [{"member": "AsH2(tBu) (Z = H)", "note": "It's within the check.", "ωB97M-V": 234.2, "PBE0-D3(BJ)": 225.0, "r²SCAN-D4": 209.5, "ωB97M(2)": 248.1, "CCSD(T)": 244.1}, {"member": "AsMe2(tBu) (Z = Me)", "note": "It's within the check.", "ωB97M-V": 238.8, "PBE0-D3(BJ)": 226.4, "r²SCAN-D4": 210.3, "ωB97M(2)": 252.6, "CCSD(T)": 249.7}, {"member": "As(tBu)Cl2 (Z = Cl)", "note": "It's within the check.", "ωB97M-V": 240.2, "PBE0-D3(BJ)": 228.4, "r²SCAN-D4": 212.4, "ωB97M(2)": 254.5, "CCSD(T)": 251.4}], "agreement": {"margin": 4.0, "all methods": {"on_each_member's_sign": {"agree": 3, "disagree": 0}, "on_each_pair's_order": {"agree": 0, "disagree": 0, "too_close_to_tell": 3}}, "PBE0-D3(BJ) against ωB97M-V": {"on_each_member's_sign": {"agree": 3, "disagree": 0}, "on_each_pair's_order": {"agree": 0, "disagree": 0, "too_close_to_tell": 3}, "mean_difference": -11.1, "mean_absolute_difference_as_percent_of_the_mean_size": 4.7, "mean_absolute_difference_in_changes_between_members_as_percent_of_their_mean_size": null}, "r²SCAN-D4 against ωB97M-V": {"on_each_member's_sign": {"agree": 3, "disagree": 0}, "on_each_pair's_order": {"agree": 0, "disagree": 0, "too_close_to_tell": 3}, "mean_difference": -27.0, "mean_absolute_difference_as_percent_of_the_mean_size": 11.4, "mean_absolute_difference_in_changes_between_members_as_percent_of_their_mean_size": null}, "ωB97M(2) against ωB97M-V": {"on_each_member's_sign": {"agree": 3, "disagree": 0}, "on_each_pair's_order": {"agree": 2, "disagree": 0, "too_close_to_tell": 1}, "mean_difference": 14.0, "mean_absolute_difference_as_percent_of_the_mean_size": 5.9, "mean_absolute_difference_in_changes_between_members_as_percent_of_their_mean_size": null}, "CCSD(T) against ωB97M-V": {"on_each_member's_sign": {"agree": 3, "disagree": 0}, "on_each_pair's_order": {"agree": 2, "disagree": 0, "too_close_to_tell": 1}, "mean_difference": 10.7, "mean_absolute_difference_as_percent_of_the_mean_size": 4.5, "mean_absolute_difference_in_changes_between_members_as_percent_of_their_mean_size": null}}}, {"quantity": "the length of the bond that breaks, in Å", "methods_and_checks": ["Relaxed in PBE0-D3(BJ), in the DFT code. On 33 measured gas-phase bond lengths, PBE0-D3(BJ) is off by a mean of 0.009 Å (0.5%), and passes the marks that were set beforehand."], "members": [{"member": "AsH2(tBu) (Z = H)", "PBE0-D3(BJ)": 1.999}, {"member": "AsMe2(tBu) (Z = Me)", "PBE0-D3(BJ)": 2.005}, {"member": "As(tBu)Cl2 (Z = Cl)", "PBE0-D3(BJ)": 1.994}]}]}